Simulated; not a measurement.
{"formula": "Sr2La2Cr3MoO12", "space_group": "C2/m", "property": "Bader charges", "method": {"name": "r²SCAN+U (U = 1 eV on Cr and 2.7 eV on Mo), with Bader's analysis of the density", "program": "our DFT code", "known_error": "In our tests on over 100 crystals, our DFT code's and VASP's mean charges of an element differed by 0.01 e in the median, and by about 0.3 e at most, in perchlorates, where our DFT code's match a calculation with all the electrons."}, "notes": ["Sites are numbered by element in the order of the structure's list, and are given only where an element's atoms differ by 0.05 e or more.", "A Bader charge is not an oxidation state: in a salt it's usually smaller, and in an alloy it also counts how the atoms share the space.", "Our own script averages the atoms' charges, and gives any maximum of the density on a bond between two like atoms of a non-metal or metalloid to those atoms.", "The remaining notes are on the crystal's structure and ground state.", "The gap in r²SCAN+U may be too narrow, but a U on Mo or W can also open a gap in a crystal that is really a metal.", "r²SCAN+U can choose the wrong magnetic order, or give one to a crystal that really has none."], "values": {"mean_charges_e": {"Sr": 1.62, "La": 2.15, "Cr": 1.87, "Mo": 2.61, "O": -1.31}, "charges_of_unlike_sites_e": {"O1": -1.32, "O2": -1.26, "O3": -1.34, "O4": -1.31}, "mean_basin_volumes_Å3": {"Sr": 15.4, "La": 17.3, "Cr": 7.4, "Mo": 9.1, "O": 11.8}}, "structure": {"cell": {"a": 9.51, "b": 5.531, "c": 9.539, "beta": 108.16}, "sites": [["Sr", "4i", 0.1213, 0, 0.3649], ["La", "4i", 0.3765, 0, 0.1199], ["Cr", "2a", 0, 0, 0], ["Cr", "4i", 0.2516, 0, 0.7529], ["Mo", "2d", 0, 0.5, 0.5], ["O", "4i", 0.1584, 0, 0.9074], ["O", "4i", 0.352, 0, 0.5952], ["O", "8j", 0.1059, 0.2566, 0.1371], ["O", "8j", 0.1128, 0.2545, 0.6454]], "relaxed_in": "r²SCAN+U (U = 1 eV on Cr and 2.7 eV on Mo)", "starting_structure": "a calculated one from the Materials Project"}, "ground_state": {"method": "r²SCAN+U", "program": "our DFT code", "energy_above_hull_meV_per_atom": 6, "magnetic_order": "ferrimagnetic"}, "run_times": {"this_property": ["Our DFT code, r²SCAN+U single point with Bader charges (20 atoms, 192 k-points, spin-polarised): 46 s on 16 vCPUs (AMD EPYC)."]}}